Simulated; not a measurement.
{"formula": "KGdThTe6", "space_group": "Amm2", "property": "Bader charges", "method": {"name": "r²SCAN+rVV10, with Bader's analysis of the density", "program": "our DFT code", "known_error": "In our tests on over 100 crystals, our DFT code's and VASP's mean charges of an element differed by 0.01 e in the median, and by about 0.3 e at most, in perchlorates, where our DFT code's match a calculation with all the electrons."}, "notes": ["Sites are numbered by element in the order of the structure's list, and are given only where an element's atoms differ by 0.05 e or more.", "A Bader charge is not an oxidation state: in a salt it's usually smaller, and in an alloy it also counts how the atoms share the space.", "Our own script averages the atoms' charges, and gives any maximum of the density on a bond between two like atoms of a non-metal or metalloid to those atoms.", "The values leave out spin–orbit coupling.", "The remaining notes are on the crystal's structure and ground state.", "r²SCAN+rVV10 can choose the wrong magnetic order, or give one to a crystal that really has none."], "caution": "The crystal's structure or ground state is in some doubt; see the notes after the results.", "structure": {"cell": {"a": 6.201, "b": 4.425, "c": 23.496}, "sites": [["K", "2a", 0, 0, 0], ["Gd", "2a", 0, 0, 0.1841], ["Th", "2b", 0.5, 0, 0.8192], ["Te", "2a", 0, 0, 0.7799], ["Te", "2b", 0.5, 0, 0.2257], ["Te", "4c", 0.2247, 0, 0.6048], ["Te", "4c", 0.2758, 0, 0.4015]], "relaxed_in": "r²SCAN+rVV10", "starting_structure": "a calculated one, made by putting other elements into a structure from the Materials Project or the Crystallography Open Database and relaxing it with the learned potential PET-OMat"}, "values": {"mean_charges_e": {"K": 0.81, "Gd": 1.72, "Th": 2.0, "Te": -0.76}, "charges_of_unlike_sites_e": {"Te1": -1.06, "Te2": -1.04, "Te3": -0.62, "Te4": -0.59}, "mean_basin_volumes_Å3": {"K": 22.5, "Gd": 18.6, "Th": 22.9, "Te": 42.1}}, "ground_state": {"method": "r²SCAN+rVV10", "program": "our DFT code", "energy_above_hull_meV_per_atom": 37, "magnetic_order": "ferromagnetic", "kind_of_order_is_decided_in_this_method": false}, "notes_on_the_results": {"notes": ["The remaining notes are on the crystal's structure and ground state.", "The magnetic order is undecided, since the lowest states are too close to rank with confidence.", "In r²SCAN+rVV10, a gap as narrow as this crystal's is often half the real one, or less."]}, "run_times": {"this_property": ["Our DFT code, r²SCAN+rVV10 single point with Bader charges (9 atoms, 336 k-points, spin-polarised): 1.9 min on 16 vCPUs (Intel Xeon)."]}}